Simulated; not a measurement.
{"formula": "ScPdSn4", "space_group": "I4/mcm", "property": "Bader charges", "method": {"name": "r²SCAN, with Bader's analysis of the density", "program": "our DFT code", "known_error": "In our tests on over 100 crystals, our DFT code's and VASP's mean charges of an element differed by 0.01 e in the median, and by about 0.3 e at most, in perchlorates, where our DFT code's match a calculation with all the electrons."}, "notes": ["A Bader charge is not an oxidation state: in a salt it's usually smaller, and in an alloy it also counts how the atoms share the space.", "Our own script averages the atoms' charges, and gives any maximum of the density on a bond between two like atoms of a non-metal or metalloid to those atoms.", "Electrons between the atoms, as in an electride, count as an atom's unless the density has a maximum there.", "The values leave out spin–orbit coupling.", "The remaining notes are on the crystal's structure and ground state.", "r²SCAN puts grey tin, the reference for Sn, about 0.1 eV per atom too far below white tin, the metal (against the real difference in Mehl et al., arXiv:2010.07168). So a metal's formation energy can be about 0.1 eV too high for each Sn atom, as our fit to measured intermetallics also finds, with a wide scatter. That changes its energy above the hull only where elemental Sn is a competing phase."], "values": {"mean_charges_e": {"Sc": 1.45, "Pd": -0.76, "Sn": -0.17}, "mean_basin_volumes_Å3": {"Sc": 12.9, "Pd": 20.2, "Sn": 26.7}}, "structure": {"cell": {"a": 6.507, "c": 13.215}, "sites": [["Sc", "4a", 0, 0, 0.25], ["Pd", "4c", 0, 0, 0], ["Sn", "16l", 0.1618, 0.6618, 0.1106]], "relaxed_in": "r²SCAN", "starting_structure": "a calculated one from the Alexandria database"}, "ground_state": {"method": "r²SCAN", "program": "our DFT code", "energy_above_hull_meV_per_atom": 102, "magnetic_order": "none"}, "run_times": {"this_property": ["Our DFT code, r²SCAN single point with Bader charges (12 atoms, 392 k-points): 78 s on 4 vCPUs (Intel Xeon)."]}}